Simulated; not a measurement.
{"formula": "Y8SbTe4Se3", "space_group": "R-3m", "property": "orbital make-up of the electronic states", "method": {"name": "r²SCAN+rVV10, with Löwdin's projections of the states", "program": "our DFT code", "known_error": "In our tests on 61 crystals, our DFT code and VASP agreed within 0.05 eV on a centre and 1 point on a share nine times in ten, but another choice of orbitals often changes a share by 10 to 60% of itself, and typically moves a centre by 0.1 eV, or by 0.3 for an early metal's d and 0.7 for a metal's p."}, "notes": ["Our DFT code projects the states on free atoms' orbitals, made orthogonal by Löwdin's method, and our own script averages over energy, so counts and shares are approximate.", "A shell's centre is the mean energy of the middle 80% of its filled states, over all its element's atoms, and its marks are the means around their 10% and 90% points. Its count includes its share of the bonds, so a formally empty shell has one too.", "Energies are from the Fermi level, and states are counted down to −17 eV. A shell may have gaps between its marks, so its centre is a mean and needn't be a level. Weight in a distant band can pull a mark far out, and the centre too.", "Densities of states are of both spins, and are converged to about 5%, except beside narrow peaks and in dips. Those at the Fermi level are averaged over about 0.1 eV, so beside a steep edge they take in its tail.", "The rest of the states lies in shells that aren't named, such as most elements' outer s, or in no orbital, as between the atoms. Most metals' empty p shells aren't projected on, so their neighbours' counts and shares take in part of that weight.", "The d shell of Y is wide enough to take in part of the neighbours' states, so its weight in the filled states and at the Fermi level can be too high.", "These states are calculated without spin–orbit coupling, which would split Sb 5p, Se 4p and Te 5p."], "structure": {"cell": {"a": 8.442, "c": 21.067}, "sites": [["Y", "6c", 0, 0, 0.2618], ["Y", "18h", 0.161, 0.839, 0.5928], ["Sb", "3a", 0, 0, 0], ["Te", "3b", 0, 0, 0.5], ["Te", "9d", 0.5, 0, 0.5], ["Se", "9e", 0.5, 0, 0]], "relaxed_in": "r²SCAN+rVV10", "starting_structure": "a calculated one from the Alexandria database"}, "values": {"filled_shells": {"Y 4d": {"electrons_per_atom": 2.2, "centre_eV": null, "lower_mark_eV": null, "upper_mark_eV": -0.3}, "Sb 5s": {"electrons_per_atom": 1.4, "centre_eV": -10.28, "lower_mark_eV": -10.3, "upper_mark_eV": -9.5}, "Sb 5p": {"electrons_per_atom": 3.8, "centre_eV": -3.27, "lower_mark_eV": -4.9, "upper_mark_eV": -2.5}, "Te 5s": {"electrons_per_atom": 1.6, "centre_eV": -12.67, "lower_mark_eV": -13.1, "upper_mark_eV": -12.2}, "Te 5p": {"electrons_per_atom": 4.6, "centre_eV": -4.29, "lower_mark_eV": -5.7, "upper_mark_eV": -3.0}, "Se 4p": {"electrons_per_atom": 4.5, "centre_eV": -5.36, "lower_mark_eV": -6.2, "upper_mark_eV": -4.2}}, "states_at_the_fermi_level_per_eV_per_atom": 0.43, "mean_states_per_eV_per_atom_in_ranges_from_the_fermi_level": {"−1.5 to 0 eV": 0.28, "−0.3 to 0 eV": 0.4, "0 to 0.3 eV": 0.43, "0 to 1.5 eV": 0.69}, "shares_at_the_fermi_level_percent": {"Y 4d": 84, "Te 5p": 5, "Se 4p": 2, "Sb 5p": 1, "the rest": 7}, "states_at_the_fermi_level_per_eV_per_atom_of_its_element": {"Y 4d": 0.72, "Sb 5s": 0.007, "Sb 5p": 0.076, "Te 5s": 0.005, "Te 5p": 0.089, "Se 4p": 0.042}}, "ground_state": {"method": "r²SCAN+rVV10", "program": "our DFT code", "energy_above_hull_meV_per_atom": 40, "magnetic_order": "none"}, "notes_on_the_results": {"notes": ["Part of Y 4d lies far down, among the s bands, which pull its lower mark down to −9.4 eV, and can pull its centre too, which comes out at −3.41 eV, so neither is given as a value.", "Within 1.5 eV of the Fermi level the density of states, per eV and atom and averaged over about 0.1 eV, is highest (1.10) at the upper end of that range. Within 1.5 eV of the Fermi level it is lowest (0.082) at the lower end of that range."]}, "run_times": {"this_property": ["Our DFT code, r²SCAN+rVV10 single point with density of states (16 atoms, 5×5×5 k-mesh, 10×10×10 k-mesh for the density of states): 34 s on 16 vCPUs (AMD EPYC)."]}}